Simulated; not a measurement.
{"formula": "BaAcGaS4", "space_group": "P2_1/m", "property": "orbital make-up of the electronic states", "method": {"name": "r²SCAN+rVV10, with Löwdin's projections of the states", "program": "our DFT code", "known_error": "In our tests on 61 crystals, our DFT code and VASP agreed within 0.05 eV on a centre and 1 point on a share nine times in ten, but another choice of orbitals often changes a share by 10 to 60% of itself, and typically moves a centre by 0.1 eV, or by 0.3 for an early metal's d and 0.7 for a metal's p."}, "notes": ["Our DFT code projects the states on free atoms' orbitals, made orthogonal by Löwdin's method, and our own script averages over energy, so counts and shares are approximate.", "A shell's centre is the mean energy of the middle 80% of its filled states, over all its element's atoms, and its marks are the means around their 10% and 90% points. Its count includes its share of the bonds, so a formally empty shell has one too.", "Energies are from the valence-band top, and states are counted down to −12 eV, or −17 for Ba 5p, Ga 4s, Ga 4p, Ac 6d and S 3p. A shell may have gaps between its marks, so its centre is a mean and needn't be a level. Weight in a distant band can pull a mark far out, and the centre too.", "The shares of the highest filled and the lowest empty state are means over any states that are degenerate with them. Those within 0.3 eV can differ, since a flatter band nearby can outweigh that state.", "The rest of the states lies in shells that aren't named, such as most elements' outer s, or in no orbital, as between the atoms. Most metals' empty p shells aren't projected on, so their neighbours' counts and shares take in part of that weight.", "The empty d shell of Ba is projected on for the shares, and not for the counts.", "The d shells of Ba and Ac are wide enough to take in part of the neighbours' states, so their weight in the filled states can be too high.", "The f shell of Ac is empty in the free atom, so its count is mixed in from other states, and its weight in the filled states depends much on the projection.", "These states are calculated without spin–orbit coupling, which would split Ba 5p.", "The remaining notes are on the crystal's structure and ground state.", "The gap in r²SCAN+rVV10 is typically 20 to 30% too narrow, by our tests."], "values": {"filled_shells": {"Ba 5p": {"electrons_per_atom": 6.0, "centre_eV": -12.48, "lower_mark_eV": -13.0, "upper_mark_eV": -11.4}, "Ga 4s": {"electrons_per_atom": 0.9, "centre_eV": -7.93, "lower_mark_eV": -13.6, "upper_mark_eV": -5.3}, "Ga 4p": {"electrons_per_atom": 1.8, "centre_eV": null, "lower_mark_eV": null, "upper_mark_eV": -2.4}, "Ac 6d": {"electrons_per_atom": 1.7, "centre_eV": null, "lower_mark_eV": null, "upper_mark_eV": -1.3}, "Ac 5f": {"electrons_per_atom": 0.5, "centre_eV": -2.84, "lower_mark_eV": -10.2, "upper_mark_eV": -0.9}, "S 3p": {"electrons_per_atom": 4.8, "centre_eV": -2.02, "lower_mark_eV": -4.2, "upper_mark_eV": -0.9}}, "shares_within_0.3_eV_of_the_valence_band_top_percent": {"S 3p": 93, "Ac 5f": 1, "Ga 4p": 1, "Ac 6d": 1, "Ba 5d": 1, "the rest": 3}, "shares_within_0.3_eV_of_the_conduction_band_bottom_percent": {"Ac 6d": 46, "Ba 5d": 34, "S 3p": 7, "Ga 4p": 2, "Ac 5f": 2, "Ga 4s": 1, "the rest": 8}, "shares_of_the_highest_filled_state_percent": {"S 3p": 95, "Ac 6d": 1, "Ga 4p": 1, "Ba 5d": 1, "the rest": 2}, "shares_of_the_lowest_empty_state_percent": {"Ac 6d": 47, "Ba 5d": 35, "S 3p": 6, "Ga 4p": 2, "Ga 4s": 1, "Ac 5f": 1, "the rest": 8}}, "structure": {"cell": {"a": 6.741, "b": 6.71, "c": 8.627, "beta": 108.16}, "sites": [["Ba", "2e", 0.23, 0.25, 0.4314], ["Ga", "2e", 0.7188, 0.25, 0.8036], ["Ac", "2e", 0.2718, 0.25, 0.9457], ["S", "2e", 0.9042, 0.25, 0.0743], ["S", "2e", 0.9152, 0.25, 0.6347], ["S", "4f", 0.4937, 0.5081, 0.755]], "relaxed_in": "r²SCAN+rVV10", "starting_structure": "a calculated one from the Alexandria database"}, "ground_state": {"method": "r²SCAN+rVV10", "program": "our DFT code", "energy_above_hull_meV_per_atom": 0, "magnetic_order": "none"}, "notes_on_the_results": {"notes": ["Part of Ga 4p lies far down, among the s bands, which pull its lower mark down to −13.3 eV, and can pull its centre too, which comes out at −6.37 eV, so neither is given as a value.", "Part of Ac 6d lies far down, among the s bands, which pull its lower mark down to −12.2 eV, and can pull its centre too, which comes out at −4.03 eV, so neither is given as a value.", "The highest energy at which Ba 5p holds most of the states is −12.29 eV, with no empty range between that and the next filled states."]}, "run_times": {"this_property": ["Our DFT code, r²SCAN+rVV10 single point with density of states, 2 runs (14 atoms, 48 k-points, 567-point k-mesh for the density of states): 70 to 75 s each on 16 vCPUs (Intel Xeon).", "Of these, the runs added for the analysis of the shells (methods run: r²SCAN+rVV10) used 19 vCPU-minutes.", "Of these, the runs added for the analysis of the band edges (methods run: r²SCAN+rVV10) used 20 vCPU-minutes.", "A calculation may also rest on runs that weren't added for it."]}}